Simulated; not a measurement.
{"formula": "K3ErV2O8", "space_group": "P-3m1", "property": "effective masses", "method": {"name": "r²SCAN without spin–orbit coupling or phonons, as the bare bands' conductivity masses, averaged over each edge's carriers at 300 K", "program": "Our DFT code and BoltzTraP2 26.3.1"}, "notes": ["A carrier's mass is the harmonic mean over directions.", "The distance to the next band is the least at one k-point, among the states within 0.1 eV of the edge.", "Real 4f levels, which are left out, can lie within the gap, and then take the place of a band edge.", "The remaining notes are on the crystal's structure and ground state.", "Er is calculated as trivalent, with its 4f electrons held in the core, so their moment and levels are left out. Its PAW file is pslibrary's, regenerated with an added f projector that was set by agreement with VASP.", "The gap in r²SCAN is usually too narrow, but the 4f levels that are left out, above all Pr's and Tb's, can really lie inside a wide gap, and make the real one narrower still."], "caution": "Some of these results are doubtful; see the notes after them.", "structure": {"cell": {"a": 5.888, "c": 7.501}, "sites": [["K", "1a", 0, 0, 0], ["K", "2d", "1/3", "2/3", 0.3181], ["Er", "1b", 0, 0, 0.5], ["V", "2d", "1/3", "2/3", 0.759], ["O", "2d", "1/3", "2/3", 0.9782], ["O", "6i", 0.1743, 0.8257, 0.6769]], "relaxed_in": "r²SCAN", "starting_structure": "a calculated one from the Open Quantum Materials Database"}, "values": {"electron_mass_mₑ": 1.8, "electron_masses_by_direction_mₑ": {"in the ab plane": 1.5, "along c": 3.6}, "electron_density_of_states_mass_mₑ": 2.8, "effective_density_of_conduction_states_at_300_K_per_cm3": 1.2e+20, "conduction_bottom_at": "Γ", "distance_to_the_next_conduction_band_eV": 0.0, "hole_mass_mₑ": 3.3, "hole_masses_by_direction_mₑ": {"in the ab plane": 3.2, "along c": 3.5}, "hole_density_of_states_mass_mₑ": 9.4, "effective_density_of_valence_states_at_300_K_per_cm3": 7.2e+20, "valence_top_at": "M", "distance_to_the_next_valence_band_eV": 0.0}, "ground_state": {"method": "r²SCAN", "program": "our DFT code", "energy_above_hull_meV_per_atom": 0, "magnetic_order_without_4f_moments": "none"}, "notes_on_the_results": {"notes": ["Two bands meet at the conduction bottom."], "on_the_method": {"known_error": "We have no test on bands as narrow as its holes', whose masses depend strongly on the functional, and whose real carriers often hop as small polarons."}}, "run_times": {"this_property": ["Our DFT code, r²SCAN single point with band energies, 3 runs (14 atoms, 48 k-points): from 6 s (bands at 1 k-point) to 8 s (bands at 10 k-points) on 4 vCPUs (AMD EPYC), summing to 21 s.", "Our DFT code, r²SCAN single point with band energies, 4 runs (14 atoms, 48 k-points): from 6 s (bands at 260 k-points) to 11 s (bands at 320 k-points) on 16 vCPUs (AMD EPYC), summing to 36 s.", "BoltzTraP2, band interpolation and Boltzmann transport (14 atoms, 9 bands, 501 irreducible k-points): 21 s on 4 vCPUs (AMD EPYC).", "Together these used 12 vCPU-minutes."]}}